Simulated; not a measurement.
{"formula": "Ba4SbAsCl2", "space_group": "P2/m", "property": "spin–orbit splittings at the band edges", "method": {"name": "r²SCAN with spin–orbit coupling", "program": "dft", "known_error": "In our tests on 11 semiconductors with no atom heavier than tellurium, r²SCAN's split-off energies were typically 5% under the measured ones (in Carrier and Wei, arXiv:cond-mat/0403409), while its gaps are usually too narrow, and its spin splittings have had only one test against measurement (Sakano et al., arXiv:1205.3005)."}, "notes": ["The bands, and so the gap, were made self-consistent with spin–orbit coupling, with no atom moved.", "The crystal has an inversion, which with time reversal keeps every level twofold, so no band's spins are split.", "The remaining notes are on the crystal's structure and ground state.", "Without spin–orbit coupling, a narrow gap in r²SCAN+rVV10 of a compound of Sb, Te, Hg or Tl can be too wide as well as too narrow."], "values": {"r²SCAN_gap_without_the_coupling_eV": 1.05, "r²SCAN_gap_with_the_coupling_eV": 0.98, "valence_top_at": "Γ", "conduction_bottom_at": "Γ", "valence_spin_splitting_meV": 0, "valence_spin_splitting_coefficient_α_eV_Å": 0, "conduction_spin_splitting_meV": 0, "conduction_spin_splitting_coefficient_α_eV_Å": 0}, "structure": {"cell": {"a": 7.88, "b": 4.846, "c": 8.414, "beta": 110.88}, "sites": [["Ba", "2m", 0.2384, 0, 0.738], ["Ba", "2n", 0.242, 0.5, 0.2573], ["Sb", "1a", 0, 0, 0], ["As", "1f", 0, 0.5, 0.5], ["Cl", "1e", 0.5, 0.5, 0], ["Cl", "1g", 0.5, 0, 0.5]], "relaxed_in": "r²SCAN+rVV10", "starting_structure": "a calculated one from the Alexandria database"}, "ground_state": {"method": "r²SCAN+rVV10", "program": "dft", "energy_above_hull_meV_per_atom": 47, "magnetic_order": "none"}, "notes_on_the_results": {"notes": ["Without the coupling, neither edge is a threefold level that lies clear of the other bands, so no split-off energy is given."]}, "run_times": {"this_property": ["r²SCAN single point, 2 runs (8 atoms): 9 s (32 k-points) and 38 s (120 k-points) on 4 vCPUs (Intel Xeon).", "r²SCAN single point with band energies, 2 runs (8 atoms, 32 k-points): 25 s (bands at 25 k-points) and 29 s (bands at 88 k-points) on 4 vCPUs (Intel Xeon).", "r²SCAN+SOC single point with band energies (8 atoms, 32 k-points, with a search for the band edges over many further k-points): 18 s on 16 vCPUs (Intel Xeon).", "Together these used 12 vCPU-minutes."]}}